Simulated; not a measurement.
{"formula": "AgFeO2", "space_group": "R-3m", "property": "dielectric response", "method": {"name": "r²SCAN+U (U = 2.5 eV on Fe) finite displacements for the vibrations and the Born charges, by forces and Berry phases, and HSE06 perturbation theory for the electronic permittivity, at 0 K, in its magnetic order and averaged over that order's domains", "program": "dft", "known_error": "In our tests of this method on magnetic insulators in which HSE06 gave a value, most of them with a U, the electronic permittivity was typically 5% from the measured one (12 crystals, whose mean errors reached 10%), and the static one typically 7% (15, many measured at room temperature, whose mean errors reached 21%)."}, "notes": ["Perturbation theory here doesn't take r²SCAN with spin, so the electronic permittivity is HSE06's, on the same structure.", "The indices and the reflectance, at normal incidence, hold well below the gap and above the vibrations, and the polarisability is by Clausius and Mossotti's relation. A single permittivity is a mean over directions, and the single index and the reflectance follow from the mean electronic permittivity. The principal indices are listed lowest first, and the birefringence is their spread.", "Tensors have x along a and y in the plane of a and b, and a Born tensor is that of the atom at its site's listed position, with a row for each direction of the field.", "The listed frequencies are harmonic, at Γ and transverse, with each degenerate set given once. Stability away from Γ wasn't calculated.", "The remaining notes are on the crystal's structure and ground state.", "In our tests on oxides, the gap in r²SCAN with a U missed measured ones by 0.5 eV on average, and was about as often too wide as too narrow.", "r²SCAN+U can choose the wrong magnetic order, or give one to a crystal that really has none."], "caution": "The crystal's structure or ground state is in some doubt; see the notes after the results.", "structure": {"cell": {"a": 3.043, "c": 18.672}, "sites": [["Ag", "3a", 0, 0, 0], ["Fe", "3b", 0, 0, 0.5], ["O", "6c", 0, 0, 0.1118]], "relaxed_in": "r²SCAN+U (U = 2.5 eV on Fe)", "starting_structure": "a measured one from the Crystallography Open Database"}, "values": {"static_permittivity": 13.5, "electronic_permittivity": 6.12, "ionic_permittivity": 7.36, "refractive_index": 2.47, "principal_refractive_indices": [2.385, 2.518, 2.518], "birefringence": 0.133, "reflectance_below_the_gap": 0.18, "electronic_polarisability_Å3_per_formula_unit": 7.51, "static_permittivity_tensor": [[16.0, 0, 0], [0, 16.0, 0], [0, 0, 8.53]], "electronic_permittivity_tensor": [[6.34, 0, 0], [0, 6.34, 0], [0, 0, 5.69]], "born_charges_e": [{"site": "Ag", "mean": 1.09, "tensor": [[0.67, 0, 0], [0, 0.67, 0], [0, 0, 1.93]]}, {"site": "Fe", "mean": 3.67, "tensor": [[4.19, 0, 0], [0, 4.19, 0], [0, 0, 2.63]]}, {"site": "O", "mean": -2.38, "tensor": [[-2.43, 0, 0], [0, -2.43, 0], [0, 0, -2.28]]}], "infrared_active_frequencies_cm-1": [84, 293, 329, 532], "permittivity_that_each_adds": [0.01, 0.01, 6.4, 0.94], "other_optical_frequencies_cm-1": [351, 633], "highest_polar_longitudinal_frequency_cm-1": 651}, "measured": ["Measured: highest zone-centre phonon 645 cm⁻¹ (3R delafossite, single crystal, 300 K, Raman spectroscopy)."], "ground_state": {"method": "r²SCAN+U", "program": "dft", "energy_above_hull_meV_per_atom": 0, "magnetic_order": "antiferromagnetic"}, "notes_on_the_results": {"notes": ["Of the 7.36 that the ions add to the mean permittivity, 6.40 comes from the vibration at 329 cm⁻¹ (kinetic energy 69% O and 31% Fe) and 0.94 from that at 532 cm⁻¹ (82% O and 12% Fe). The polar vibrations' mean frequency, weighted by what each adds and taken over inverse squares, is 343 cm⁻¹.", "The lowest optical vibration's kinetic energy is 45% Ag, 41% Fe and 15% O, and the highest one's 100% O.", "The structure's symmetry forbids piezoelectricity.", "For comparison, the crystal was relaxed again and calculated wholly in PBEsol, with a U of 3.5 eV on Fe. Its volume there is 1.3% smaller. Its gap on the k-mesh is then 1.04 eV. That gives a mean electronic permittivity of 8.94 and a static one of 17.1, with the lowest vibration at 87 cm⁻¹. That relaxation, and any run in PBEsol with phonons or Berry phases, count in this record's times, but not in its values.", "The remaining notes are on the crystal's structure and ground state.", "In its magnetic order, a distortion strains the crystal by up to 0.2%, which is averaged out in the structure that is given."]}, "run_times": {"this_property": ["r²SCAN+U finite-difference Γ-point phonons with their ground state (16 atoms, 81 k-points, spin-polarised): 3.3 min on 16 vCPUs (AMD EPYC).", "r²SCAN+U single point with Berry-phase polarisation, 17 runs (16 atoms, 10×10×10 k-mesh, spin-polarised): 64 s to 3.8 min each on 16 vCPUs, summing to 41 min.", "HSE06 single point (16 atoms, 24 k-points, spin-polarised): 24 s on 16 vCPUs (AMD EPYC).", "HSE06 DFPT permittivity and Born charges with their ground state (16 atoms, 24 k-points, further k-points of its own for the field's response, spin-polarised): 14 min on 16 vCPUs (AMD EPYC).", "PBEsol+U single point (16 atoms, 48 k-points, spin-polarised): 17 s on 4 vCPUs (AMD EPYC).", "PBEsol+U single point (16 atoms, 216 k-points, spin-polarised): 14 s on 16 vCPUs (AMD EPYC).", "PBEsol+U relaxation (16 atoms, 48 k-points, spin-polarised, 5 steps): 12 s on 16 vCPUs (AMD EPYC).", "PBEsol+U single point with band energies, 2 runs (16 atoms, 216 k-points, spin-polarised): 17 s (bands at 116 k-points) and 19 s (bands at 57 k-points) on 16 vCPUs (AMD EPYC).", "PBEsol+U DFPT Γ-point phonons, permittivity and Born charges with their ground state (16 atoms, 120 k-points, further k-points of its own for the field's response, spin-polarised): 3.0 min on 16 vCPUs (AMD EPYC).", "Together these used 17 vCPU-hours."]}}